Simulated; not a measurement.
{"formula": "Sr2Pt6SiP", "space_group": "R-3m", "property": "Bader charges", "method": {"name": "r²SCAN, with Bader's analysis of the density", "program": "our DFT code", "known_error": "In our tests on over 100 crystals, our DFT code's and VASP's mean charges of an element differed by 0.01 e in the median, and by about 0.3 e at most, in perchlorates, where our DFT code's match a calculation with all the electrons."}, "notes": ["A Bader charge is not an oxidation state: in a salt it's usually smaller, and in an alloy it also counts how the atoms share the space.", "Our own script averages the atoms' charges, and gives any maximum of the density on a bond between two like atoms of a non-metal or metalloid to those atoms.", "Electrons between the atoms, as in an electride, count as an atom's unless the density has a maximum there.", "The values leave out spin–orbit coupling."], "structure": {"cell": {"a": 6.515, "c": 16.121}, "sites": [["Sr", "6c", 0, 0, 0.288], ["Pt", "18h", 0.1395, 0.8605, 0.1134], ["Si", "3a", 0, 0, 0], ["P", "3b", 0, 0, 0.5]], "relaxed_in": "r²SCAN", "starting_structure": "a calculated one from the Alexandria database"}, "values": {"mean_charges_e": {"Sr": 1.48, "Pt": -0.75, "Si": 1.46, "P": 0.05}, "mean_basin_volumes_Å3": {"Sr": 18.5, "Pt": 23.0, "Si": 9.4, "P": 13.1}}, "ground_state": {"method": "r²SCAN", "program": "our DFT code", "energy_above_hull_meV_per_atom": 34, "magnetic_order": "none"}, "run_times": {"this_property": ["Our DFT code, r²SCAN single point with Bader charges (10 atoms, 448 k-points): 38 s on 4 vCPUs (AMD EPYC)."]}}